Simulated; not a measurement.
{"formula": "SrNi3", "space_group": "R-3m", "property": "magnetic ground state among collinear orders", "method": {"name": "r²SCAN", "program": "dft", "known_error": "On metals of V to Ni other than oxides and halides in our tests, it told rightly whether a magnet has a net moment or is an antiferromagnet in 82 of 96, made strong magnets' net moments 14% too large on average, and gave moments to 13 of 22 that have no magnetic order. Its competing phases and elements may have used any of our builds. Put on one zero, their energies agreed within 0.13 meV per atom in nine of ten, but about one magnetic run in fifty ended in another state."}, "notes": ["The moments are spins alone, and a site's is that within a sphere whose radius is about 0.4 of its atom's shortest bond.", "A label such as Ni1 counts that element's sites, in the structure's order.", "Moments that are too large can reverse the polarisation's sign, as they do in iron.", "In our tests r²SCAN made most magnetic metals' net moments too large, a few by over half. A weak moment can be several times too large, and even a large one may not be real."], "caution": "Some of these results are doubtful; see the notes after them.", "structure": {"cell": {"a": 4.038, "c": 15.322}, "sites": [["Sr", "3a", 0, 0, 0], ["Ni", "3b", 0, 0, 0.5], ["Ni", "6c", 0, 0, 0.1847]], "relaxed_in": "r²SCAN", "starting_structure": "a calculated one from the Alexandria database"}, "values": {"magnetic_order": "ferromagnetic", "kind_of_order_is_decided_in_this_method": false, "net_moment_μB_per_formula_unit": 0.89, "magnetisation_T": 0.14, "site_moments_μB": {"Ni1": 0.44, "Ni2": 0.34}, "spin_polarisation_at_fermi_level_percent": -36, "list_of_orders": [{"order": "spins opposed in all of the Ni1–Ni2 pairs at 4.83 Å", "energy_meV_per_magnetic_atom": 0.0}, {"order": "parallel spins", "energy_meV_per_magnetic_atom": 0}, {"order": "no moments", "energy_meV_per_magnetic_atom": 2.9}]}, "ground_state": {"method": "r²SCAN", "program": "dft", "energy_above_hull_meV_per_atom": 27}, "notes_on_the_results": {"notes": ["By their coarse meshes of k-points, the list's energies can be several meV off.", "The polarisation is averaged over about 0.1 eV, and is negative since it favours the minority spin.", "The magnetic order is undecided, since the lowest states are too close to rank with confidence. One of them has opposed spins and no net moment, and the values are for another. DFT often gives a metal weak moments that the real one lacks, so this one's may not be real.", "This is the lowest state found from 11 collinear starts. The list's distances and energies, per Ni, are from rougher runs with fewer k-points, on the structure relaxed from parallel spins. With the full k-points, and relaxed only where that promised a gain, the best other state lies within 0.1 meV per Ni of it."]}}